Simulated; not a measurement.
{"film": "amorphous InGaZnO₄", "defect": "one added H", "method": "Plane-wave PAW DFT in VASP 6.6.1, with the potentials In_d, Ga_d_GW, Zn, O and H, at 450 eV, in a periodic amorphous cell of about 72 metal atoms, made self-consistent at the one k-point (¼, ¼, ¼). Each run begins with a rough one in PBEsol, which in a charged cell gives a BRMIX warning, as it starts from neutral atoms. Every run is a single point at a structure that r²SCAN relaxed in our DFT code, in a cell that a learned potential had quenched. A defect's structure is a minimum from a search about one site. It needn't be the lowest there, nor its charge the stable one. The cell has one defect for about 100 O, and a uniform background cancels any charge. Its O are matched to the perfect film's by the least movement, which also names any vacant site, and a distance from the defect is from the nearest of that site and its H. r²SCAN and LAK are meta-GGAs, and HSE06 is a screened hybrid. A quadrupole coupling, as NMR sees it, is C_Q = eQV_zz/h, where V_zz is the largest principal value in size of the electric field gradient at the nucleus, with the atoms at rest and no spin. η is that tensor's asymmetry, from 0 to 1, and near 1 the sign of C_Q means little. Q is 2.85783 for ²H, −25.58 for ¹⁷O, 772 for ¹¹⁵In, 107 for ⁷¹Ga and 122 for ⁶⁷Zn, in mb (Pyykkö, Mol. Phys. 116, 1328, 2018), the last good to 8%. The cores are frozen, so their polarisation is left out. The atoms described are any H, any hydroxyl's O, the nearest metal to any H on metal and, where electrons are trapped, the nearby metal or pair of metals whose spheres gain most s electrons in r²SCAN. Beside an H, those must also match the metals that hold the electrons in our DFT code. If that leaves no O or no metal, the most changed one is added, which is that within 4 Å whose 1s level the defect moves most, up or down. In, Ga and Zn count as bonded to O within 2.65, 2.35 and 2.5 Å, and to H within 2.45, 2.2 and 2.25, and H to O within 1.3.", "film's_making": "The film is modelled by 8 cubic, periodic and stoichiometric cells of 168 atoms, with no surface and no hydrogen of their own. A learned potential cooled each from a melt, at 10 K/ps from 1,900 to 700 K, at no pressure. r²SCAN relaxed the cells to zero pressure, though a cube keeps a shear stress of about 1 GPa, and aged them: it put a vacancy (neutral, and +2) or a proton at each O, or a hydride beside each metal atom, relaxed, undid that and relaxed again, and kept any form that was over 0.04 eV lower with no O–O or metal–metal bond. A wider search can still find lower ones. A sputtered or ALD film isn't made so, and its structure may differ.", "known_errors": "Against PySCF's r²SCAN with all electrons in 11 small molecules, the gradients at In, Ga and Zn were on average 10 to 12% too small with the usual potentials, and 2 to 4% with semicore ones, which free the next s and p shells. With either they were about 4% too small at O, and 3% too large at H. In four cells of amorphous InGaZnO₄, semicore potentials raised In's by 10%, Ga's by 9% and Zn's by 4%. No value here is corrected for that. In five defects' cells with the usual potentials, a cutoff of 600 eV or four k-points moved an element's in r²SCAN by under 1% on average. No larger cell was tried, and no second code has repeated a film.", "lab_check": "Against seven measured couplings of Zn, Ga and O in crystalline oxides and hydroxides, r²SCAN's median miss was 20%, which misses our bar of 15%, LAK's 20% and HSE06's 18%. r²SCAN's were 20 to 26% too small at three Ga, 43% at the one Zn, and up to 17% too large at three O. With semicore potentials, which we tried afterwards, its median miss was 18%. We found none at In or H, or in a film.", "series": "Quadrupole couplings: added H atoms in amorphous InGaZnO₄", "cell": {"name": "cell 3, site 151", "atoms_with_no_defect": "In24 Ga24 Zn24 O96", "side_Å": 12.92, "film's_density_g/cm³": 5.84}, "charge": "+1", "hydrogen_is": "a hydroxyl", "atoms_within_4_Å_of_the_defect_or_described_below,_by_their_numbers_in_this_cell,_xyz_in_Å": "H 168: 0.00 0.00 0.00; O 163: -0.70 -0.51 0.47; O 133: 1.09 0.83 -1.26; Ga 25: -1.62 -1.43 -0.97; O 148: -0.08 2.19 1.13; O 123: 2.07 -1.23 0.87; Ga 41: 2.46 -0.34 -0.78; In 9: -1.63 1.09 1.85; In 1: 0.46 -1.55 2.25; In 7: -0.07 2.64 -0.89; O 130: -2.62 -0.15 -1.82; O 125: -0.58 -2.77 -1.56; O 151: -0.68 0.00 3.29; Ga 40: 1.11 1.01 -3.15; Ga 27: 1.53 2.59 1.93; O 165: -3.17 -1.81 0.05; O 146: 2.51 -1.59 -2.12; O 92: 0.02 -0.33 -3.66; O 116: 2.00 1.14 2.92; O 131: -3.54 0.88 0.90; O 135: -2.19 3.16 -0.66; O 101: -0.87 -3.13 2.26; O 158: 2.45 3.11 0.40", "nuclei": [{"nucleus": "²H of atom 168", "is": "a hydroxyl's H", "neighbours_(and_how_many_O_each_metal_has)": "nearest O at 0.983 and 1.86 Å; its O has Ga at 1.95 Å (4 O), In at 2.31 Å (5 O), In at 2.37 Å (5 O)", "C_Q_MHz": {"r²SCAN": 0.239, "LAK": 0.238, "HSE06": 0.24}, "η": {"r²SCAN": 0.01, "LAK": 0.01, "HSE06": 0.01}}, {"nucleus": "¹⁷O of atom 163", "is": "a hydroxyl's O", "neighbours_(and_how_many_O_each_metal_has)": "Ga at 1.95 Å (4 O), In at 2.31 Å (5 O), In at 2.37 Å (5 O); H at 0.983 Å", "from_the_defect_Å": 0.98, "in_the_perfect_film": "Ga at 1.84 Å (4 O), In at 2.11 Å (5 O), In at 2.14 Å (5 O)", "moved_from_there_Å": 0.16, "in_the_perfect_film_in_r²SCAN": {"C_Q_MHz": 5.33, "η": 0.41}, "C_Q_MHz": {"r²SCAN": -4.62, "LAK": -4.94, "HSE06": -4.62}, "η": {"r²SCAN": 0.78, "LAK": 0.67, "HSE06": 0.81}}, {"nucleus": "¹¹⁵In of atom 9", "is": "the most changed metal within 4 Å", "neighbours": "O at 2.04, 2.04, 2.14, 2.15 and 2.31 Å; nearest metal Ga at 2.84 Å", "from_the_defect_Å": 2.7, "in_the_perfect_film": "O at 2.05, 2.06, 2.11, 2.19 and 2.19 Å; nearest metal Ga at 2.84 Å", "moved_from_there_Å": 0.1, "in_the_perfect_film_in_r²SCAN": {"C_Q_MHz": 115, "η": 0.93}, "C_Q_MHz": {"r²SCAN": 228, "LAK": 226, "HSE06": 240}, "η": {"r²SCAN": 0.66, "LAK": 0.65, "HSE06": 0.68}}], "other_atoms_within_4_Å": {"columns": "the atom (and its neighbours), its distance from the defect in Å, C_Q in MHz in the perfect film in r²SCAN, the same here in r²SCAN, LAK and HSE06, and η here in r²SCAN", "rows": ["O 133 (InGa2) 1.86 5.44 4.92 4.58 5.14 0.59", "Ga 25 (4 O) 2.37 24.6 -30.1 -30.3 -31.8 0.36", "O 148 (In2Ga) 2.47 5.19 5.55 5.11 5.80 0.16", "O 123 (InGa2) 2.56 5.50 5.82 5.40 6.08 0.61", "Ga 41 (4 O) 2.60 6.3 -8.7 -8.8 -9.2 0.56", "In 1 (5 O) 2.77 93 137 137 146 0.79", "In 7 (5 O) 2.78 281 265 260 277 0.21", "O 130 (InGa2) 3.19 -4.12 -3.97 -3.69 -4.15 0.91", "O 125 (InGaZn2) 3.23 3.95 4.14 3.85 4.34 0.87", "O 151 (In3Zn) 3.36 3.08 3.66 3.42 3.89 0.73", "Ga 40 (4 O) 3.49 16.4 18.4 18.5 19.1 0.86", "Ga 27 (4 O) 3.57 -13.6 -14.8 -14.8 -15.7 0.69", "O 165 (Ga3) 3.65 5.02 4.64 4.25 4.86 0.28", "O 146 (InGaZn) 3.65 5.49 5.46 5.13 5.62 0.75", "O 92 (InGaZn) 3.67 5.57 5.44 5.05 5.64 0.31", "O 116 (InGaZn) 3.72 4.54 4.62 4.29 4.78 0.65", "O 131 (In2Ga2) 3.76 -1.78 -2.53 -2.36 -2.66 0.47", "O 135 (InGaZn) 3.90 -5.57 -5.55 -5.28 -5.74 0.84", "O 101 (In2Ga) 3.96 5.88 5.77 5.36 6.00 0.56", "O 158 (In2Ga) 3.98 3.69 3.55 3.32 3.73 0.40"]}, "run_times": ["r²SCAN ground state, with core levels and field gradients, in VASP, 2 runs (168 to 169 atoms): 440 to 903 s each on 16 vCPUs (AMD EPYC).", "LAK ground state, with core levels and field gradients, in VASP (169 atoms): 649 s on 16 vCPUs (Intel Xeon).", "HSE06 ground state, with core levels and field gradients, in VASP (169 atoms): 4,522 s on 16 vCPUs (Intel Xeon)."]}